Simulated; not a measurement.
{"formula": "Co3ZnIn2", "space_group": "P4/mmm", "property": "magnetic moments under pressure", "method": {"name": "r²SCAN, from cells of slightly less and more volume with the shape and atoms relaxed, at 0 K", "program": "dft", "known_error": "In our tests of r²SCAN on three strongly magnetic metals, the net moment's fall with pressure was within 12% of the measured one in two of them, but three times too small in YFe₂, and in 29 crystals whose d ln m/d ln V was 1 or more, another meta-GGA found no magnetic order in half, and typically differed by a factor of two in the rest."}, "notes": ["The remaining notes are on the crystal's structure and ground state.", "r²SCAN puts the magnetic metals Cr, Fe and Co too low in energy beside many of their compounds, so one that has been made can seem unstable, most of all where that element is among its competing phases.", "r²SCAN can give a metal moments that are too large, or that the real one lacks, and can choose the wrong order."], "caution": "Some of these results are doubtful; see the notes after them.", "values": {"log_moment_slope_with_log_volume": 1.97, "hydrostatic_bulk_modulus_GPa": 113}, "structure": {"cell": {"a": 3.087, "c": 8.976}, "sites": [["Co", "1a", 0, 0, 0], ["Co", "2g", 0, 0, 0.3512], ["Zn", "1d", 0.5, 0.5, 0.5], ["In", "2h", 0.5, 0.5, 0.1753]], "relaxed_in": "r²SCAN", "starting_structure": "a guess, made by putting other elements into a known structure and scaling its cell"}, "ground_state": {"method": "r²SCAN", "program": "dft", "energy_above_hull_meV_per_atom": 190, "magnetic_order": "antiferromagnetic"}, "notes_on_the_results": {"notes": ["With 2% less and more volume (steps of 0.02 in ln V), and the shape and atoms relaxed, in the same magnetic order, the pressure changes by +2.36 and −2.15 GPa, which is a bulk modulus of 113 GPa. Each 1% of volume changes a by 0.33% and c by 0.35%.", "The integral of the spin density's size, which is 0.75 μB per atom, changes by −4.05% when squeezed and by +3.82% when stretched, so d ln m/d ln V is 1.97.", "Its elastic constants didn't settle whether the structure is mechanically stable, and these results are for it with its symmetry kept.", "The remaining notes are on the crystal's structure and ground state.", "In its magnetic order, a distortion strains the crystal by up to 1.9%, which is averaged out in the structure that is given."]}, "run_times": {"this_property": ["r²SCAN relaxation in a fixed cell, 6 runs (12 atoms, 528 k-points, spin-polarised): from 22 s (3 steps) to 66 s (2 steps) on 16 vCPUs, summing to 3.5 min."]}}